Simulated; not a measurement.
{"formula": "NbSbO5", "space_group": "C2/c", "property": "Mössbauer parameters", "of": {"nucleus": "121Sb"}, "method": {"name": "r²SCAN", "program": "dft", "known_error": "In our tests its isomer shifts missed 16 measured ones by 0.5 mm/s on average, and its quadrupole couplings missed 83 measured ones of various elements, three of them Sb's, by 10% in the median."}, "notes": ["The parameters are for atoms at rest. Velocities are for the γ ray of 37.13 keV. The coupling is eQVzz, for the ground level's tabulated quadrupole moment Q of −543 mb (Stone, IAEA, INDC(NDS)-0833, 2021).", "The isomer shift is against InSb, from the density at the nucleus by a straight line that is fitted to the measured shifts of 16 sites. In our tests that line put InSb itself at +0.47 mm/s, and not at zero. How well it ranks similar crystals hasn't been tested.", "Spin–orbit coupling is left out, which can move the gradients at and beside Sb. In our tests it moved some heavy elements' by next to nothing, and Bi's in Bi₂Se₃ by over half.", "The remaining notes are on the crystal's structure and ground state.", "The gap in r²SCAN is typically 20 to 30% too narrow, by our tests."], "caution": "The crystal's structure or ground state is in some doubt; see the notes after the results.", "structure": {"cell": {"a": 8.438, "b": 6.194, "c": 7.24, "beta": 115.18}, "sites": [["Nb", "4e", 0, 0.4706, 0.25], ["Sb", "4a", 0, 0, 0], ["O", "4e", 0, 0.1238, 0.25], ["O", "8f", 0.0139, 0.3111, 0.9551], ["O", "8f", 0.2472, 0.4673, 0.3657]], "relaxed_in": "r²SCAN", "starting_structure": "a calculated one from the Alexandria database"}, "values": {"sites": {"Sb": {"isomer_shift_mm_per_s": 9.0, "quadrupole_coupling_mm_per_s": -3.95, "Vzz_1e21_V_per_m2": 9.01, "asymmetry": 0.72, "Vzz_axis": "at 88° to its shortest bond (to O)"}}}, "ground_state": {"method": "r²SCAN", "program": "dft", "energy_above_hull_meV_per_atom": 23, "magnetic_order": "none"}, "notes_on_the_results": {"notes": ["By Löwdin's projections, Sb's valence shell holds 0.94 s and 1.72 p electrons, of which the p orbital along the axis of Vzz holds 0.56 electrons, and the two across it 0.58 each on average. These counts move charge from anions to cations, so they compare only between sites with like neighbours, and to about 0.03 electron. In our tests an imbalance of under 0.2 electron followed the gradient poorly. In a few test crystals an s electron was worth about −19 mm/s of shift, and a p electron +1.", "The remaining notes are on the crystal's structure and ground state.", "The crystal lies 23 meV per atom above another structure of this formula, one from our own calculations in space group P-1."]}, "run_times": {"this_property": ["r²SCAN single point with electric field gradients (14 atoms, 245 k-points): 21 s on 4 vCPUs (AMD EPYC).", "r²SCAN single point (14 atoms, 245 k-points): 21 s on 4 vCPUs (AMD EPYC).", "Together these used 2.8 vCPU-minutes."]}}